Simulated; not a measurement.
{"molecule": "TaCl2Br2", "what": "How dibromodichlorotantalum ionises, takes up an electron and breaks into ions, in the gas", "formula": "Br2Cl2Ta", "about": "Each species is calculated as one molecule in vacuum, in its lowest form found. Molecules are chosen to fill series, and some have never been made.", "series": ["The ions of MCl2Br2, in the gas", "The ions of TaCl2X2, in the gas", "The ions of TaClₙBr2, in the gas", "The ions of TaCl₄₋ₙBrₙ, in the gas", "The ions of TaCl2Brₙ, in the gas", "Ions by the loss of Cl from MCl2Br2, in the gas", "Ions by the loss of Cl from TaCl2X2, in the gas", "Ions by the loss of Cl from TaClₙBr2, in the gas", "Ions by the loss of Cl from TaCl₄₋ₙBrₙ, in the gas", "Ions by the loss of Cl from TaCl2Brₙ, in the gas", "Ions by the loss of Br from MCl2Br2, in the gas", "Ions by the loss of X from TaCl2X2, in the gas", "Ions by the loss of Br from TaClₙBr2, in the gas", "Ions by the loss of Br from TaCl₄₋ₙBrₙ, in the gas", "Ions by the loss of Br from TaCl2Brₙ, in the gas"], "method": {"program": "PySCF 2.15.1, with density fitting. Our own code converges most of its orbitals, by direct minimisation, moves the atoms, and does some of its sums in a faster order.", "structures": "Relaxed in ωB97X-D3(BJ) and def2-TZVP (def2-SVP on C and H past 12 atoms), with core potentials beyond Kr, and with diffuse s and p functions for an anion. Differences of its forces gave the harmonic vibrations. Hirshfeld's charges and spins rest on spherical, spin-restricted Hartree–Fock atoms in their ground configurations, with fractional fillings.", "search": "A neutral's shapes, conformers and spins were searched with the learned potential OrbMol-v2, and then with DFT. Each ion was relaxed in its likely spins, first in def2-SVP, from the neutral's structure, from forms that the potential proposed and, with up to 8 atoms, from stretched and bent ones. It's the lowest form that any start reached, even if its bonds changed. Other isomers weren't searched for, and may lie lower.", "energies": "Differences of single points on those structures, with all electrons and scalar relativity (X2C), in x2c-TZVPPall with diffuse s, p and d functions (on H, x2c-TZVPall with a diffuse s). Each electronic state is the lowest found in ωB97X-D3(BJ), and the other methods start from it. Open shells are unrestricted, and so is a singlet where that was found to lower it. The main method is ωB97M-V, whose VV10 term is added after convergence, and B2GP-PLYP is a double hybrid. Each species has the spin that is lowest in ωB97M-V, unless all three other functionals put another lower. PBE0, and r²SCAN more so, tend to spread a hole or an extra electron too widely, which makes such ions too stable. An anion counts only if it holds its electron, in ωB97M-V and at its own structure, since the energy of one that doesn't depends on the basis.", "CCSD(T)": "On BHandHLYP's determinant of the same state, in x2c-QZVPPall with diffuse s to f functions (on H, x2c-TZVPPall with diffuse s and p). The empty orbitals are cut to the natural ones with fillings over about 10⁻⁴, and MP2 adds the rest. The valence is correlated, with the outer core of groups 1 to 12 and the filled d shell of groups 13 and 14. It isn't extrapolated to a complete basis.", "shared_terms": "Every method's value includes the same spin–orbit shift, from two-component X2C with Boettger's screening, in a split-valence basis, with 30% exact and 70% non-collinear Slater exchange, whose spin part is scaled where a transition metal's spin would otherwise change. In tests that scaling itself lowered a state by up to 0.14 eV (2% of an ionisation energy), and which states had it isn't recorded. The shift can also miss much of a degenerate level's lowering, which matters most in small radicals of heavy metals. Adiabatic values and thresholds are for 0 K, with the same unscaled zero-point energies. Vertical ones have none. An affinity is positive where the anion lies below the neutral."}, "checks_against_measurements": ["On 24 measured vertical ionisation energies of transition metals' compounds (d⁰ and d¹⁰ halides and oxides, metallocenes and two carbonyls), ωB97M-V is off by a mean of 0.22 eV (2.3%), which passes the limit of 5% that was set beforehand, as do its trends. It had no case like this one, so this counts as unchecked.", "On 23 measured adiabatic ionisation energies of transition metals' compounds (small oxides, carbonyls, Cp compounds and three monofluorides), ωB97M-V is off by a mean of 0.22 eV (2.9%), which passes the limit of 5% that was set beforehand, as do its trends. It had no case like this one, so this counts as unchecked.", "On 36 measured adiabatic electron affinities of transition metals' compounds (mostly oxides and carbonyls, with only two halides), ωB97M-V is off by a mean of 0.20 eV (9.8%), which passes the limit of 12% that was set beforehand, as do its trends. It had no case like this one, so this counts as unchecked.", "On 14 measured vertical detachment energies (two thirds of them of metal halides' closed-shell anions), ωB97M-V is off by a mean of 0.13 eV (2.7%), but that is too few to judge. It gave no value for 1 more. Its mean signed error is -2.0%, and its largest is 0.22 eV. Its differences between related molecules are 17% off, and 5 of the 5 that are clearly not zero have the right sign. The other methods' mean errors are PBE0-D3(BJ) 11.1% on 14, r²SCAN-D4 15.0% on 14, B2GP-PLYP-D3(BJ) 5.4% on 14, CCSD(T) 1.2% on 14.", "On 16 measured thresholds of dissociative ionisation (of halomethanes, three hydrides and three carbonyls), ωB97M-V is off by a mean of 0.25 eV (2.1%), which passes the limit of 3% that was set beforehand, as do its trends. It had no case like this one, so this counts as unchecked.", "Vertical affinities and the other thresholds have no check of their own."], "check_of_the_search": "120 of these molecules, of up to 25 atoms, were drawn at random and calculated again from other starts, with twice the search. Of 63 main-group ones, 59 kept their ionisation energies and adiabatic affinity within 0.05 eV (about 0.5% of an ionisation energy), and in 1 a value changed by over 0.2 eV or only one search found the ion. Of 57 with a transition metal, 54 kept their ionisation energies and adiabatic affinity within 0.05 eV (about 0.5% of an ionisation energy), and in none a value changed by over 0.2 eV or only one search found the ion.", "check_in_a_second_code": "Psi4 1.11 repeated ωB97M-V's single points for 56 small molecules drawn at random, from its own first guess and with no search for the electronic state. Of 99 adiabatic ionisation energies and affinities, 88 agree within 0.02 eV (about 0.2% of an ionisation energy, or 1% of an affinity), and 9 differ by over 0.1 eV. In 8 of those Psi4's total energies are the higher, as they would be if it stopped in a higher state. The median difference is 0.3 meV. ", "doubts": ["Some of these results are doubtful; see the notes after them."], "ionisation": {"vertical_ionisation_energy": {"eV": {"ωB97M-V": 7.55, "PBE0-D3(BJ)": 7.38, "r²SCAN-D4": 7.23, "B2GP-PLYP-D3(BJ)": 7.19, "CCSD(T)": 7.3}, "agreement": "They agree on its sign, and span 0.36 eV (5% of ωB97M-V's).", "of_which_eV": {"spin–orbit": 0.03}}, "adiabatic_ionisation_energy": {"eV": {"ωB97M-V": 7.15, "PBE0-D3(BJ)": 7.0, "r²SCAN-D4": 6.88, "B2GP-PLYP-D3(BJ)": 6.86, "CCSD(T)": 7.0}, "agreement": "They agree on its sign, and span 0.29 eV (4% of ωB97M-V's).", "of_which_eV": {"zero-point": 0.02, "spin–orbit": 0.01}}, "the_ion's_relaxation_from_the_neutral's_structure_in_ωB97M-V_eV": -0.4, "the_orbital_that_is_emptied_in_ωB97M-V": {"percent_on": {"Ta 5d": 65, "Br 4p": 15, "Cl 3p": 13, "beyond the free atoms' filled and partly filled shells": 6}, "rms_radius_Å": 1.7, "without_that_electron_it_is_a": "singlet"}}, "attachment": {"vertical_electron_affinity": {"eV": {"ωB97M-V": 1.78, "PBE0-D3(BJ)": 1.71, "r²SCAN-D4": 1.62, "B2GP-PLYP-D3(BJ)": 1.59, "CCSD(T)": 1.66}, "agreement": "They agree on its sign, and span 0.19 eV (11% of ωB97M-V's).", "of_which_eV": {"spin–orbit": 0.02}}, "adiabatic_electron_affinity": {"eV": {"ωB97M-V": 2.08, "PBE0-D3(BJ)": 1.93, "r²SCAN-D4": 1.85, "B2GP-PLYP-D3(BJ)": 1.87, "CCSD(T)": 1.98}, "agreement": "They agree on its sign, and span 0.23 eV (11% of ωB97M-V's).", "of_which_eV": {"zero-point": 0.02, "spin–orbit": 0.01}}, "anion's_vertical_detachment_energy": {"eV": {"ωB97M-V": 2.43, "PBE0-D3(BJ)": 2.32, "r²SCAN-D4": 2.24, "B2GP-PLYP-D3(BJ)": 2.21, "CCSD(T)": 2.29}, "agreement": "They agree on its sign, and span 0.22 eV (9% of ωB97M-V's).", "of_which_eV": {"spin–orbit": 0.0}}, "the_ion's_relaxation_from_the_neutral's_structure_in_ωB97M-V_eV": -0.28, "the_extra_electron's_orbital_in_the_relaxed_anion_in_ωB97M-V": {"percent_on": {"Ta 5d": 70, "Br 4p": 12, "Cl 3p": 11, "beyond the free atoms' filled and partly filled shells": 7}, "rms_radius_Å": 1.7, "without_that_electron_it_is_a": "doublet"}}, "breaking": {"a_threshold_is": "The least energy that an electron has to bring, for two parts at rest in their lowest forms. An ion can appear later than that, since no barrier or rate of breaking is calculated, and attachment happens only at the molecule's resonances, which aren't calculated either. A negative threshold means that the step gives out energy. To break a bond into neutrals or an ion pair, an electron usually has to excite the molecule first, which can take several eV more than the energy given. Only the breaks that are listed were calculated, and another, such as one within a ligand or the loss of H2 or HX, may need less.", "breaks": [{"parts": [{"species": "TaClBr2", "name": "dibromochlorotantalum", "spins": {"TaClBr2": "triplet", "TaClBr2⁺": "doublet", "TaClBr2⁻": "quartet"}, "in_ωB97M-V_eV": {"adiabatic ionisation energy": 7.4, "adiabatic electron affinity": 1.61}}, {"species": "Cl", "name": "chlorine atom", "spins": {"Cl": "doublet", "Cl⁺": "triplet", "Cl⁻": "singlet"}, "in_ωB97M-V_eV": {"adiabatic ionisation energy": 12.99, "adiabatic electron affinity": 3.59}}], "thresholds": [{"bond dissociation energy at 0 K": "TaCl2Br2 → TaClBr2 + Cl", "eV": {"ωB97M-V": 4.45, "PBE0-D3(BJ)": 4.46, "r²SCAN-D4": 4.55, "B2GP-PLYP-D3(BJ)": 4.55, "CCSD(T)": 4.41}, "agreement": "They agree on its sign, and span 0.14 eV (3% of ωB97M-V's).", "of_which_eV": {"zero-point": -0.04, "spin–orbit": -0.07}}, {"dissociative ionisation": "e⁻ + TaCl2Br2 → TaClBr2⁺ + Cl + 2 e⁻", "eV": {"ωB97M-V": 11.85, "PBE0-D3(BJ)": 11.78, "r²SCAN-D4": 11.77, "B2GP-PLYP-D3(BJ)": 11.74, "CCSD(T)": 11.71}, "agreement": "They agree on its sign, and span 0.14 eV (1% of ωB97M-V's).", "of_which_eV": {"zero-point": -0.03, "spin–orbit": -0.03}, "dissociation_energy_of_TaCl2Br2⁺_into_these_in_ωB97M-V_eV": 4.7}, {"dissociative ionisation": "e⁻ + TaCl2Br2 → TaClBr2 + Cl⁺ + 2 e⁻", "eV": {"ωB97M-V": 17.43, "PBE0-D3(BJ)": 17.44, "r²SCAN-D4": 17.58, "B2GP-PLYP-D3(BJ)": 17.43, "CCSD(T)": 17.31}, "agreement": "They agree on its sign, and span 0.27 eV (2% of ωB97M-V's).", "of_which_eV": {"zero-point": -0.04, "spin–orbit": -0.05}, "dissociation_energy_of_TaCl2Br2⁺_into_these_in_ωB97M-V_eV": 10.28}, {"dissociative attachment": "e⁻ + TaCl2Br2 → TaClBr2⁻ + Cl", "eV": {"ωB97M-V": 2.84, "PBE0-D3(BJ)": 2.86, "r²SCAN-D4": 3.01, "B2GP-PLYP-D3(BJ)": 3.04, "CCSD(T)": 2.8}, "agreement": "They agree on its sign, and span 0.24 eV (8% of ωB97M-V's).", "of_which_eV": {"zero-point": -0.05, "spin–orbit": -0.01}, "dissociation_energy_of_TaCl2Br2⁻_into_these_in_ωB97M-V_eV": 4.92}, {"dissociative attachment": "e⁻ + TaCl2Br2 → TaClBr2 + Cl⁻", "eV": {"ωB97M-V": 0.86, "PBE0-D3(BJ)": 0.94, "r²SCAN-D4": 0.98, "B2GP-PLYP-D3(BJ)": 1.04, "CCSD(T)": 0.89}, "agreement": "They agree on its sign, and span 0.18 eV (21% of ωB97M-V's).", "of_which_eV": {"zero-point": -0.04, "spin–orbit": -0.03}, "dissociation_energy_of_TaCl2Br2⁻_into_these_in_ωB97M-V_eV": 2.94}, {"ion pair": "e⁻ + TaCl2Br2 → TaClBr2⁺ + Cl⁻ + e⁻", "eV": {"ωB97M-V": 8.26, "PBE0-D3(BJ)": 8.26, "r²SCAN-D4": 8.2, "B2GP-PLYP-D3(BJ)": 8.24, "CCSD(T)": 8.19}, "agreement": "They agree on its sign, and span 0.07 eV (1% of ωB97M-V's).", "of_which_eV": {"zero-point": -0.03, "spin–orbit": 0.01}}]}, {"parts": [{"species": "TaCl2Br", "name": "bromodichlorotantalum", "spins": {"TaCl2Br": "triplet", "TaCl2Br⁺": "doublet", "TaCl2Br⁻": "quartet"}, "in_ωB97M-V_eV": {"adiabatic ionisation energy": 7.46, "adiabatic electron affinity": 1.53}}, {"species": "Br", "name": "bromine atom", "spins": {"Br": "doublet", "Br⁺": "triplet", "Br⁻": "singlet"}, "in_ωB97M-V_eV": {"adiabatic ionisation energy": 11.71, "adiabatic electron affinity": 3.23}}], "thresholds": [{"bond dissociation energy at 0 K": "TaCl2Br2 → TaCl2Br + Br", "eV": {"ωB97M-V": 3.7, "PBE0-D3(BJ)": 3.82, "r²SCAN-D4": 3.91, "B2GP-PLYP-D3(BJ)": 3.93, "CCSD(T)": 3.74}, "agreement": "They agree on its sign, and span 0.23 eV (6% of ωB97M-V's).", "of_which_eV": {"zero-point": -0.03, "spin–orbit": -0.17}}, {"dissociative ionisation": "e⁻ + TaCl2Br2 → TaCl2Br⁺ + Br + 2 e⁻", "eV": {"ωB97M-V": 11.16, "PBE0-D3(BJ)": 11.21, "r²SCAN-D4": 11.2, "B2GP-PLYP-D3(BJ)": 11.21, "CCSD(T)": 11.12}, "agreement": "They agree on its sign, and span 0.09 eV (1% of ωB97M-V's).", "of_which_eV": {"zero-point": -0.02, "spin–orbit": -0.13}, "dissociation_energy_of_TaCl2Br2⁺_into_these_in_ωB97M-V_eV": 4.0}, {"dissociative ionisation": "e⁻ + TaCl2Br2 → TaCl2Br + Br⁺ + 2 e⁻", "eV": {"ωB97M-V": 15.41, "PBE0-D3(BJ)": 15.57, "r²SCAN-D4": 15.72, "B2GP-PLYP-D3(BJ)": 15.6, "CCSD(T)": 15.42}, "agreement": "They agree on its sign, and span 0.31 eV (2% of ωB97M-V's).", "of_which_eV": {"zero-point": -0.03, "spin–orbit": -0.22}, "dissociation_energy_of_TaCl2Br2⁺_into_these_in_ωB97M-V_eV": 8.25}, {"dissociative attachment": "e⁻ + TaCl2Br2 → TaCl2Br⁻ + Br", "eV": {"ωB97M-V": 2.17, "PBE0-D3(BJ)": 2.28, "r²SCAN-D4": 2.44, "B2GP-PLYP-D3(BJ)": 2.49, "CCSD(T)": 2.21}, "agreement": "They agree on its sign, and span 0.32 eV (15% of ωB97M-V's).", "of_which_eV": {"zero-point": -0.05, "spin–orbit": -0.11}, "dissociation_energy_of_TaCl2Br2⁻_into_these_in_ωB97M-V_eV": 4.25}, {"dissociative attachment": "e⁻ + TaCl2Br2 → TaCl2Br + Br⁻", "eV": {"ωB97M-V": 0.47, "PBE0-D3(BJ)": 0.56, "r²SCAN-D4": 0.58, "B2GP-PLYP-D3(BJ)": 0.69, "CCSD(T)": 0.48}, "agreement": "They agree on its sign, and span 0.22 eV (47% of ωB97M-V's).", "of_which_eV": {"zero-point": -0.03, "spin–orbit": -0.02}, "dissociation_energy_of_TaCl2Br2⁻_into_these_in_ωB97M-V_eV": 2.55}, {"ion pair": "e⁻ + TaCl2Br2 → TaCl2Br⁺ + Br⁻ + e⁻", "eV": {"ωB97M-V": 7.93, "PBE0-D3(BJ)": 7.95, "r²SCAN-D4": 7.88, "B2GP-PLYP-D3(BJ)": 7.98, "CCSD(T)": 7.86}, "agreement": "They agree on its sign, and span 0.12 eV (2% of ωB97M-V's).", "of_which_eV": {"zero-point": -0.02, "spin–orbit": 0.03}}]}], "notes": ["In ωB97M-V the lowest dissociative ionisation here is e⁻ + TaCl2Br2 → TaCl2Br⁺ + Br + 2 e⁻, at 11.16 eV. It's the lowest in the other methods too.", "In ωB97M-V the lowest dissociative attachment here is e⁻ + TaCl2Br2 → TaCl2Br + Br⁻, at 0.47 eV. It's the lowest in the other methods too."]}, "structures": [{"species": "TaCl2Br2", "spin": "doublet", "⟨S²⟩_in_ωB97M-V": 0.75, "starts_relaxed": {"by the learned potential": 16, "by DFT": 5}, "in_ωB97X-D3(BJ)": {"parts": [{"part": "Ta", "count": 1, "Hirshfeld_charge_e": 0.48, "Hirshfeld_spin": 0.77}, {"part": "Cl", "count": 2, "distances_Å": {"Ta–Cl": 2.272}, "Hirshfeld_charge_e": -0.13, "Hirshfeld_spin": 0.06}, {"part": "Br", "count": 2, "distances_Å": {"Ta–Br": 2.416}, "Hirshfeld_charge_e": -0.11, "Hirshfeld_spin": 0.06}], "angles_degrees": {"Br–Ta–Br": [104], "Br–Ta–Cl": [104, 120], "Cl–Ta–Cl": [104]}, "zero_point_energy_eV": 0.112, "harmonic_wavenumbers_cm⁻¹": "58 75 78 93 107 277 290 410 413", "atoms_Å": "Ta 0.000 0.000 0.000; Cl -0.399 1.832 -1.284; Cl -1.052 0.444 1.964; Br 2.260 -0.563 0.643; Br -0.716 -1.860 -1.366"}}, {"species": "TaCl2Br2⁺", "spin": "singlet", "spins_relaxed": ["singlet", "triplet"], "starts_relaxed": {"by the learned potential": 26, "by DFT": 10}, "in_ωB97X-D3(BJ)": {"parts": [{"part": "Ta", "count": 1, "Hirshfeld_charge_e": 0.67}, {"part": "Cl", "count": 2, "distances_Å": {"Ta–Cl": 2.204}, "Hirshfeld_charge_e": 0.05}, {"part": "Br", "count": 2, "distances_Å": {"Ta–Br": 2.342}, "Hirshfeld_charge_e": 0.12}], "angles_degrees": {"Br–Ta–Br": [109], "Br–Ta–Cl": [109, 110], "Cl–Ta–Cl": [110]}, "zero_point_energy_eV": 0.132, "harmonic_wavenumbers_cm⁻¹": "83 99 106 110 123 316 343 472 478", "atoms_Å": "Ta 0.000 0.000 0.000; Cl -0.218 1.769 -1.296; Cl -1.077 0.335 1.893; Br 2.270 -0.364 0.446; Br -0.890 -1.874 -1.086"}}, {"species": "TaCl2Br2⁻", "spin": "triplet", "⟨S²⟩_in_ωB97M-V": 2.01, "spins_relaxed": ["singlet", "triplet"], "electronic_energies_of_other_low_spins_over_this_one_eV": {"singlet": {"ωB97M-V": 0.26, "PBE0-D3(BJ)": 0.27, "r²SCAN-D4": 0.3, "B2GP-PLYP-D3(BJ)": 0.27, "note": "This is a mixture of spins (⟨S²⟩ is 1.00 in ωB97M-V), so the pure singlet's gap may differ much. It's probably about twice as large."}}, "starts_relaxed": {"by the learned potential": 44, "by DFT": 20}, "in_ωB97X-D3(BJ)": {"parts": [{"part": "Ta", "count": 1, "Hirshfeld_charge_e": 0.28, "Hirshfeld_spin": 1.57}, {"part": "Cl", "count": 2, "distances_Å": {"Ta–Cl": 2.365}, "Hirshfeld_charge_e": -0.31, "Hirshfeld_spin": 0.1}, {"part": "Br", "count": 2, "distances_Å": {"Ta–Br": 2.515}, "Hirshfeld_charge_e": -0.32, "Hirshfeld_spin": 0.11}], "angles_degrees": {"Br–Ta–Br": [108], "Br–Ta–Cl": [109, 110], "Cl–Ta–Cl": [111]}, "zero_point_energy_eV": 0.088, "harmonic_wavenumbers_cm⁻¹": "27 30 66 72 74 229 245 341 343", "atoms_Å": "Ta 0.000 0.000 0.000; Cl 0.899 -0.285 -2.169; Cl 0.437 -1.902 1.337; Br 1.032 2.024 1.078; Br -2.482 0.367 -0.168"}}], "notes_on_the_results": {"doubts": ["The methods disagree on the spin of TaClBr2: the singlet is lower in ωB97M-V, by up to 0.02 eV. The relaxed TaClBr2 is taken as the triplet in every method.", "The methods disagree on the spin of TaCl2Br: the singlet is lower in ωB97M-V, by up to 0.04 eV. The relaxed TaCl2Br is taken as the triplet in every method."]}, "run_times": ["search over shapes, conformers and spins, with the learned potential OrbMol-v2, 3 runs (4 to 5 atoms): 9 to 12 s each on 4 vCPUs (AMD EPYC, Intel Xeon).", "ωB97X-D3(BJ) relaxations of a neutral species, with its vibrations, and its single points in four functionals and with spin–orbit coupling, and its ions at that structure, its Hartree–Fock orbitals and its dipole in small fields, in PySCF, 3 runs (4 to 5 atoms): 966 to 1,152 s each on 8 vCPUs (AMD EPYC, Intel Xeon).", "CCSD(T) in a quadruple-zeta basis, in PySCF, 18 runs (4 to 5 atoms): 301 to 3,292 s each on 16 vCPUs (AMD EPYC, Intel Xeon).", "search over the ions' shapes, conformers and spins, with the learned potential OrbMol-v2, 3 runs (4 to 5 atoms): 16 to 20 s each on 4 vCPUs (AMD EPYC, Intel Xeon).", "ωB97X-D3(BJ) relaxations of a cation, with its vibrations, and its single points in four functionals and with spin–orbit coupling, in PySCF, 3 runs (4 to 5 atoms): 354 to 654 s each on 8 vCPUs (AMD EPYC).", "ωB97X-D3(BJ) relaxations of an anion, with its vibrations, and its single points in four functionals and with spin–orbit coupling, in PySCF, 3 runs (4 to 5 atoms): 873 to 2,434 s each on 8 vCPUs (AMD EPYC, Intel Xeon).", "ωB97X-D3(BJ) relaxations of a neutral species, with its vibrations, and its single points in four functionals and with spin–orbit coupling, and its ions at that structure, its Hartree–Fock orbitals and its dipole in small fields, in PySCF, 2 runs (1 atoms): 18 to 20 s each on 4 vCPUs (AMD EPYC).", "CCSD(T) in a quadruple-zeta basis, in PySCF, 6 runs (1 atoms): 6 to 16 s each on 4 vCPUs (AMD EPYC).", "ωB97X-D3(BJ) relaxations of a cation, with its vibrations, and its single points in four functionals and with spin–orbit coupling, in PySCF, 2 runs (1 atoms): 14 to 17 s each on 4 vCPUs (AMD EPYC).", "ωB97X-D3(BJ) relaxations of an anion, with its vibrations, and its single points in four functionals and with spin–orbit coupling, in PySCF, 2 runs (1 atoms): 13 to 22 s each on 4 vCPUs (AMD EPYC)."]}